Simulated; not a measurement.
{"formula": "LiNO3", "space_group": "R-3c", "property": "band gap under pressure", "method": {"name": "r²SCAN, from cells of slightly less and more volume with the shape and atoms relaxed, at 0 K", "program": "dft", "known_error": "In our tests of r²SCAN on nine mostly stiff crystals without moments, the gap's dE/d ln V was on average 1.0 eV from the measured one and its dE/dP 7 meV per GPa, though a soft crystal's error per GPa can be many times that."}, "notes": ["The remaining notes are on the crystal's structure and ground state.", "The gap in r²SCAN is typically 20 to 30% too narrow, by our tests."], "caution": "Some of these results are doubtful; see the notes after them.", "values": {"gap_slope_with_pressure_meV_per_GPa": 11.8, "gap_slope_with_log_volume_eV": -0.53, "least_direct_gap_slope_with_log_volume_eV": -0.34, "hydrostatic_bulk_modulus_GPa": 45.3}, "measured": ["Measured: bulk modulus 40 GPa."], "structure": {"cell": {"a": 4.676, "c": 14.959}, "sites": [["Li", "6b", 0, 0, 0], ["N", "6a", 0, 0, 0.25], ["O", "18e", 0.2675, 0, 0.25]], "relaxed_in": "r²SCAN", "starting_structure": "a calculated one from the Materials Project"}, "ground_state": {"method": "r²SCAN", "program": "dft", "energy_above_hull_meV_per_atom": 0, "band_gap_eV": 3.67, "magnetic_order": "none"}, "notes_on_the_results": {"notes": ["With 2% less and more volume (steps of 0.02 in ln V), and the shape and atoms relaxed, the pressure changes by +0.95 and −0.86 GPa, which is a bulk modulus of 45.3 GPa. Each 1% of volume changes a by 0.26% and c by 0.47%.", "The r²SCAN gap changes by +11 meV when squeezed and by −10 meV when stretched, so dE/d ln V is −0.53 eV and dE/dP is 11.8 meV per GPa.", "The least direct gap changes by +7 meV when squeezed and by −7 meV when stretched, so its dE/d ln V is −0.34 eV and its dE/dP is 7.5 meV per GPa.", "A slope of under 1 eV in the volume is within the method's error, so even its sign is unsure."]}, "run_times": {"this_property": ["r²SCAN relaxation in a fixed cell, 5 runs (10 atoms, 448 k-points): from 4 s to 7 s (both of those: 3 steps) on 16 vCPUs (AMD EPYC), summing to 28 s.", "r²SCAN single point with band energies, 3 runs (10 atoms, bands at 32 k-points): from 5 s (100 k-points) to 7 s (108 k-points) on 4 vCPUs (AMD EPYC), summing to 17 s.", "Together these used 8.6 vCPU-minutes."]}}